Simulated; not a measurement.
{"formula": "PbSbO2Cl", "space_group": "Cmcm", "property": "Seebeck coefficient against doping and temperature", "of": {"carriers": "holes"}, "method": {"name": "Boltzmann equation at a constant relaxation time, on HSE06's bands with spin–orbit coupling, as our own script fitted them to its levels and r²SCAN's", "program": "The DFT code and BoltzTraP2 26.3.1", "known_error": "In our only tests with gaps over 1 eV in r²SCAN, on three oxides and TiCoSb, whose gaps reach 2.2 eV, it fell short of all 14 measured coefficients, typically by a third."}, "notes": ["BoltzTraP2 interpolated the bands from 187 k-points that symmetry leaves distinct, and misses further points near the edges by about 1 meV.", "Each mass is that of one parabolic band with as many holes and the same conductivity or Seebeck coefficient.", "The values without an axis are for grains of all orientations side by side.", "While one sign of carrier conducts, the coefficient depends on how the relaxation time changes with energy, and not on its length. The second set of values has scattering in proportion to the density of states, which in doped crystals missed measurements by more, nearly always falling short, and sometimes had the wrong sign.", "The highest power factor is sought among the dopings of 10¹⁷ to 10²¹ per cm³ that give the coefficient the carriers' own sign, and leave the Fermi level within 0.5 eV of the gap.", "Doping only moves the Fermi level in the static crystal's bands, which is crude at 10²¹ per cm³. Phonon drag and polarons are left out, and whether the crystal can be so doped or so heated isn't calculated.", "The remaining notes are on the crystal's structure and ground state.", "The gap in r²SCAN is typically 20 to 30% too narrow, by our tests.", "With spin–orbit coupling a gap in r²SCAN is usually too narrow, so it needn't be nearer the real one than the gap without."], "structure": {"cell": {"a": 5.632, "b": 12.356, "c": 5.457}, "sites": [["Pb", "4c", 0, 0.1178, 0.25], ["Sb", "4c", 0, 0.4215, 0.25], ["O", "8e", 0.2741, 0, 0], ["Cl", "4c", 0, 0.7569, 0.25]], "relaxed_in": "r²SCAN", "starting_structure": "a measured one from the Crystallography Open Database"}, "values": {"net_doping_per_cm3": [1e+18, 1e+19, 1e+20, 1e+21], "seebeck_coefficient_microvolt_per_K": {"300 K": [594, 396, 202, 51], "600 K": [670, 472, 275, 102], "900 K": [720, 522, 325, 144]}, "seebeck_coefficient_with_scattering_by_density_of_states_microvolt_per_K": {"300 K": [568, 370, 178, 23], "600 K": [633, 435, 238, 51], "900 K": [673, 475, 277, 89]}, "seebeck_coefficient_by_axis_microvolt_per_K": {"a": {"300 K": [626, 428, 229, 58], "600 K": [696, 497, 299, 118], "900 K": [745, 546, 349, 164]}, "b": {"300 K": [583, 385, 190, 41], "600 K": [653, 454, 258, 80], "900 K": [695, 497, 299, 113]}, "c": {"300 K": [622, 424, 228, 69], "600 K": [704, 506, 309, 132], "900 K": [761, 563, 366, 183]}}, "conductivity_over_relaxation_time_1e18_per_ohm_m_s": {"300 K": [0.019, 0.19, 1.9, 17], "600 K": [0.018, 0.18, 1.8, 15], "900 K": [0.016, 0.16, 1.6, 13]}, "conductivity_over_relaxation_time_by_axis_1e18_per_ohm_m_s": {"a": {"300 K": [0.0063, 0.063, 0.68, 8.5], "600 K": [0.0074, 0.074, 0.76, 7.7], "900 K": [0.0073, 0.073, 0.73, 7.1]}, "b": {"300 K": [0.041, 0.41, 4.0, 29], "600 K": [0.035, 0.34, 3.4, 25], "900 K": [0.028, 0.27, 2.7, 21]}, "c": {"300 K": [0.0099, 0.099, 1.1, 14], "600 K": [0.012, 0.12, 1.2, 13], "900 K": [0.012, 0.12, 1.2, 13]}}, "fermi_level_below_the_valence_band_top_eV": {"300 K": [-0.12, -0.06, 0.01, 0.16], "600 K": [-0.29, -0.17, -0.04, 0.14], "900 K": [-0.48, -0.3, -0.12, 0.11]}, "conductivity_mass_in_electron_masses": {"300 K": [1.5, 1.5, 1.5, 1.6], "600 K": [1.6, 1.6, 1.6, 1.8], "900 K": [1.8, 1.8, 1.8, 2.1]}, "seebeck_mass_in_electron_masses": {"300 K": [2.2, 2.2, 2.1, 1.7], "600 K": [2.0, 2.0, 1.9, 1.8], "900 K": [1.9, 1.9, 1.9, 1.9]}, "highest_power_factor_over_relaxation_time_1e10_W_per_m_K2_s": {"300 K": 8.2, "600 K": 18, "900 K": 28}, "doping_at_that_power_factor_per_cm3": {"300 K": 2e+20, "600 K": 4e+20, "900 K": 8e+20}, "seebeck_coefficient_at_that_power_factor_microvolt_per_K": {"300 K": 156, "600 K": 161, "900 K": 162}, "gap_of_these_bands_eV": 2.68}, "ground_state": {"method": "r²SCAN", "program": "dft", "energy_above_hull_meV_per_atom": 0, "magnetic_order": "none"}, "notes_on_the_results": {"notes": ["The bands are r²SCAN's, corrected by a fit to HSE06's own levels at 39 k-points. Near the edges the fit misses a point that is left out of it by about 1 meV, on average.", "The bands have a gap of 2.68 eV, against a gap of 2.20 eV in r²SCAN with spin–orbit coupling.", "Within 0.3 eV of their top, the valence bands have maxima at Γ (one valley) and at a point near k = (0.37, 0.93, 0.39) (4 valleys, 0.30 eV lower). Here k is in the reciprocal axes of the conventional cell. Valleys with a barrier of under 15 meV between them count as one."]}, "run_times": {"this_property": ["r²SCAN+SOC single point with band energies, 4 runs (10 atoms, 48 k-points): from 9 s (bands at 8 k-points) to 24 s (bands at 134 k-points) on 16 vCPUs, summing to 60 s.", "Gaussian-process model of a hybrid's correction to the bands, 3 runs: 1 to 2 s each on 4 vCPUs (AMD EPYC), summing to 4 s.", "HSE06+SOC single point with band energies, 2 runs (10 atoms, 3×3×3 k-mesh, light settings): 60 s (bands at 13 k-points) and 2.1 min (bands at 18 k-points) on 16 vCPUs (AMD EPYC).", "BoltzTraP2, band interpolation and Boltzmann transport (10 atoms, 6 bands, 187 irreducible k-points): 5 s on 4 vCPUs (AMD EPYC).", "BoltzTraP2, band interpolation and search for valleys (10 atoms, 6 bands, 187 irreducible k-points): 3 s on 4 vCPUs (AMD EPYC).", "Together these used 66 vCPU-minutes."]}}